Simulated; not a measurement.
{"formula": "C6H5Cl2NaO4S", "space_group": "P2_1/c", "property": "effective masses", "method": {"name": "r²SCAN+rVV10 without spin–orbit coupling or phonons, as the bare bands' conductivity masses, averaged over each edge's carriers at 300 K", "program": "The DFT code and BoltzTraP2 26.3.1"}, "notes": ["The layers lie in the bc plane.", "A carrier's mass is the harmonic mean over directions.", "The distance to the next band is the least at one k-point, among the states within 0.1 eV of the edge.", "A density-of-states mass gives the effective density of states at 300 K, and can lie under the conductivity mass where a band isn't parabolic.", "Values are capped at 50 mₑ. A heavier mass is only rough, and the interpolation's noise can make it far too light.", "Coordinates of k are in the reciprocal axes of the conventional cell.", "The remaining notes are on the crystal's structure and ground state.", "The gap in r²SCAN+rVV10 is typically 20 to 30% too narrow, by our tests."], "caution": "Some of these results are doubtful; see the notes after them.", "structure": {"cell": {"a": 16.934, "b": 5.42, "c": 10.642, "beta": 105.64}, "sites": [["Na", "4e", 0.0805, 0.1006, 0.2156], ["H", "4e", 0.0661, 0.1537, 0.9218], ["H", "4e", 0.0855, 0.5738, 0.3496], ["H", "4e", 0.2603, 0.6681, 0.7503], ["H", "4e", 0.408, 0.1355, 0.1158], ["H", "4e", 0.4781, 0.1091, 0.8074], ["C", "4e", 0.2534, 0.5332, 0.1156], ["C", "4e", 0.2933, 0.6824, 0.2198], ["C", "4e", 0.296, 0.162, 0.5784], ["C", "4e", 0.3739, 0.6306, 0.2869], ["C", "4e", 0.3766, 0.2117, 0.6466], ["C", "4e", 0.4159, 0.0665, 0.7522], ["O", "4e", 0.05, 0.0706, 0.8373], ["O", "4e", 0.1058, 0.1395, 0.5616], ["O", "4e", 0.1258, 0.6996, 0.6058], ["O", "4e", 0.1395, 0.63, 0.9012], ["S", "4e", 0.1472, 0.5872, 0.04], ["Cl", "4e", 0.2518, 0.1516, 0.9469], ["Cl", "4e", 0.4213, 0.6908, 0.9216]], "relaxed_in": "r²SCAN+rVV10", "starting_structure": "a measured one from the Crystallography Open Database"}, "values": {"electron_mass_mₑ": 5.3, "electron_masses_by_direction_mₑ": {"along b": 2.1, "along c": 12, "normal to the bc plane": "over 50"}, "electron_mass_within_layers_mₑ": 3.5, "electron_density_of_states_mass_mₑ": 7.8, "effective_density_of_conduction_states_at_300_K_per_cm3": 5.4e+20, "conduction_bottom_at": "zone-boundary point k = (0, 0.5, 0)", "distance_to_the_next_conduction_band_eV": 0.0, "hole_mass_mₑ": 11, "hole_masses_by_direction_mₑ": {"along b": 6.4, "along c": 8.5, "normal to the bc plane": "over 50"}, "hole_mass_within_layers_mₑ": 7.3, "hole_density_of_states_mass_mₑ": 9.0, "effective_density_of_valence_states_at_300_K_per_cm3": 6.8e+20, "valence_top_at": "zone-boundary point k = (0, 0.5, 0)", "distance_to_the_next_valence_band_eV": 0.0}, "ground_state": {"method": "r²SCAN+rVV10", "program": "dft", "energy_above_hull_meV_per_atom": 225, "magnetic_order": "none"}, "notes_on_the_results": {"notes": ["Electrons, whose edge lies at the zone-boundary point k = (0, 0.5, 0): 2.07 mₑ along b, 11.8 along c and over 1500 normal to the bc plane, with a harmonic mean of 5.27. Within the layers the mass runs from 2.07 mₑ along b to 11.8 along c, with a harmonic mean of 3.52. Their density-of-states mass, with all bands and valleys, is 7.78 mₑ. Two bands meet at the edge, to within 5 meV.", "Holes, whose edge lies at the zone-boundary point k = (0, 0.5, 0): 6.44 mₑ along b, 8.54 along c and over 1200 normal to the bc plane, with a harmonic mean of 11.0. Within the layers the mass runs from 6.44 mₑ along b to 8.54 along c, with a harmonic mean of 7.35. Their density-of-states mass, with all bands and valleys, is 8.99 mₑ. At the edge's own wavevector, the next band lies 0.01 eV lower. Among the states within 0.1 eV of the edge, that vertical distance falls to zero."], "on_the_method": {"known_error": "We have no test on bands as narrow as its electrons' and holes', whose masses depend strongly on the functional, and whose real carriers often hop as small polarons."}}, "run_times": {"this_property": ["r²SCAN+rVV10 single point with band energies, 6 runs (76 atoms, 15 k-points): from 14 s (bands at 2 k-points) to 2.3 min (bands at 320 k-points) on 16 vCPUs (AMD EPYC), summing to 6.8 min.", "BoltzTraP2, band interpolation and Boltzmann transport (76 atoms, 12 bands, 169 irreducible k-points): 5 s on 4 vCPUs (AMD EPYC).", "Together these used 1.8 vCPU-hours."]}}